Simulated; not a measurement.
{"formula": "VAu3", "space_group": "P4/mmm", "property": "relaxed structure and formation energy", "method": {"name": "r²SCAN", "program": "dft", "known_error": "On magnetic metals in our tests, it missed measured formation enthalpies by 0.08 eV per atom and volumes by 2% on average. Its competing phases and elements may have used any of our builds. Put on one zero, their energies agreed within 0.13 meV per atom in nine of ten, but about one magnetic run in fifty ended in another state."}, "notes": ["A learned potential took the relaxation's first steps, and DFT finished it. No distortion of lower symmetry was looked for, except any that an order of spins or orbitals brings, so the crystal may be unstable against one.", "The values with spin–orbit coupling rest on a further run, with no atom moved and the spins started along c. All the others leave it out.", "The hull is built from a list of measured and predicted phases of these elements, in the same method. Most of those were relaxed by a learned potential and then loosely by DFT, which in a few left the potential's cell as it was.", "In our tests the cohesive energies of 22 transition metals missed by 0.4 eV per atom on average, and a compound carries its elements' errors in proportion.", "The states at the Fermi level are averaged over about 0.1 eV.", "A label such as Au1 counts that element's sites, in the structure's order.", "The formation energy is relative to bcc V and fcc Au.", "r²SCAN can give a metal moments that are too large, or that the real one lacks, and can choose the wrong order."], "values": {"formation_energy_eV_per_atom": -0.135, "energy_above_hull_meV_per_atom": 0, "cohesive_energy_eV_per_atom": 3.87, "band_gap_eV": 0.0, "states_at_fermi_level_per_eV_per_atom": 0.37, "unenhanced_sommerfeld_coefficient_mJ_per_K2_per_mol_of_atoms": 0.88, "density_g_per_cm3": 15.82, "volume_Å3_per_atom": 16.84, "magnetic_order": "antiferromagnetic", "kind_of_order_is_decided_in_this_method": true, "net_moment_μB_per_formula_unit": 0.0, "formation_energy_with_spin_orbit_eV_per_atom": -0.145, "band_gap_with_spin_orbit_eV": 0.0, "states_at_fermi_level_with_spin_orbit_per_eV_per_atom": 0.39, "dimensions_of_bonding": 3, "is_polar": false, "nearest_neighbours_Å": {"V–Au": 2.77, "Au–Au": 2.9}, "neighbours": {"V": "8 Au at 2.77 Å and 4 V at 2.90 Å [cuboctahedron]", "Au1": "12 Au (4 at 2.90 and 8 at 2.96 Å) [cuboctahedron]", "Au2": "4 V at 2.77 Å and 8 Au (4 at 2.90 and 4 at 2.96 Å) [cuboctahedron]"}, "lowest_mixture_of_other_formulas": [{"formula": "VAu2", "space_group": "Immm", "share_of_atoms": 0.75, "formation_energy_eV_per_atom": -0.168, "structure_is_from": "the Materials Project"}, {"formula": "Au", "share_of_atoms": 0.25}], "energy_above_that_mixture_meV_per_atom": -10}, "structure": {"cell": {"a": 2.905, "c": 7.985}, "sites": [["V", "1a", 0, 0, 0], ["Au", "1b", 0, 0, 0.5], ["Au", "2h", 0.5, 0.5, 0.2337]], "relaxed_in": "r²SCAN", "before_relaxation": {"source": "a calculated one from the Alexandria database", "space_group": "P4/mmm", "cell": {"a": 2.865, "c": 8.236}, "sites": [["V", "1a", 0, 0, 0], ["Au", "1b", 0, 0, 0.5], ["Au", "2h", 0.5, 0.5, 0.2298]]}}, "notes_on_the_results": {"notes": ["Another structure of this formula, one from the Materials Project in space group P6_3/mmc, lies 64 meV per atom above the crystal.", "The relaxed crystal is itself among the listed phases, one from Alexandria."]}, "run_times": {"relaxation_and_ground_state": ["The learned potential PET-OMat, first guess at the structure, which DFT may not use (4 atoms): 6 s on 4 vCPUs (AMD EPYC).", "r²SCAN single point, 16 runs: from 3 s (4 atoms, 845 k-points, light settings) to 41 s (16 atoms, 192 k-points, spin-polarised, light settings) on 4 vCPUs, summing to 4.3 min.", "r²SCAN relaxation, 5 runs (spin-polarised): from 8 s (4 atoms, 588 k-points, 2 steps) to 48 s (8 atoms, 294 k-points, 5 steps) on 4 vCPUs, summing to 2.0 min.", "r²SCAN single point with band energies (8 atoms, 648 k-points, bands at 160 k-points, spin-polarised): 49 s on 4 vCPUs (Intel Xeon Platinum 8375C).", "r²SCAN single point with density of states (8 atoms, 128 k-points, 1,024-point k-mesh for the density of states, spin-polarised): 18 s on 4 vCPUs (Intel Xeon 6975P-C).", "r²SCAN+SOC single point with density of states (8 atoms, 128 k-points, 1,024-point k-mesh for the density of states): 52 s on 16 vCPUs (AMD EPYC).", "Together these used 44 vCPU-minutes."]}}